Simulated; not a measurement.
{"formula": "Mg2TiGeN4", "space_group": "Pmn2_1", "property": "spin–orbit splittings at the band edges", "method": {"name": "r²SCAN with spin–orbit coupling", "program": "dft", "known_error": "In our tests on 11 semiconductors with no atom heavier than tellurium, r²SCAN's split-off energies were typically 5% under the measured ones (in Carrier and Wei, arXiv:cond-mat/0403409), while its gaps are usually too narrow, and its spin splittings have had only one test against measurement (Sakano et al., arXiv:1205.3005)."}, "notes": ["The bands, and so the gap, were made self-consistent with spin–orbit coupling, with no atom moved.", "Coordinates of k are in the reciprocal axes of the conventional cell.", "The remaining notes are on the crystal's structure and ground state.", "The gap in r²SCAN is typically 20 to 30% too narrow, by our tests."], "values": {"r²SCAN_gap_without_the_coupling_eV": 3.07, "r²SCAN_gap_with_the_coupling_eV": 3.06, "valence_top_at": "near k = (0, 0, 0.44)", "conduction_bottom_at": "zone-boundary point k = (0, 0.5, 0)", "valence_spin_splitting_meV": 0, "conduction_spin_splitting_meV": 0, "conduction_spin_splitting_coefficient_α_eV_Å": "under 0.05"}, "structure": {"cell": {"a": 6.505, "b": 5.762, "c": 5.15}, "sites": [["Mg", "4b", 0.2491, 0.1693, 0], ["Ti", "2a", 0, 0.3417, 0.4941], ["Ge", "2a", 0, 0.6644, 0.991], ["N", "2a", 0, 0.3636, 0.1252], ["N", "2a", 0, 0.6479, 0.6289], ["N", "4b", 0.2439, 0.8161, 0.0894]], "relaxed_in": "r²SCAN", "starting_structure": "a calculated one from the Alexandria database"}, "ground_state": {"method": "r²SCAN", "program": "dft", "energy_above_hull_meV_per_atom": 80, "magnetic_order": "none"}, "notes_on_the_results": {"notes": ["Without the coupling, neither edge is a threefold level that lies clear of the other bands, so no split-off energy is given.", "Spins at the valence edge: the band's two branches lie within 1 meV of each other. The edge lies 0.076 Å⁻¹ from the zone-boundary point k = (0, 0, 0.5), where time reversal makes them meet, and 26 meV higher than the band there. That is more than the splitting, so the edge has been moved by something else, and no linear coefficient describes it.", "Spins at the conduction edge: the band's two branches lie within 1 meV of each other. Near the zone-boundary point k = (0, 0.5, 0) they have no splitting that is linear in k, or one with a coefficient under 0.05 eV Å. The fit gives about 0.031, which is too small to be resolved here."]}, "run_times": {"this_property": ["r²SCAN+SOC single point with band energies (16 atoms, 48 k-points, with a search for the band edges over many further k-points): 43 s on 16 vCPUs (AMD EPYC)."]}}